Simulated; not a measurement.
{"formula": "Ca2TiReO6", "space_group": "P2_1/m", "property": "band gap", "method": {"name": "HSE06, without phonons or spin–orbit coupling", "program": "dft", "known_error": "In our one test on a magnet of a 4d or 5d metal HSE06's gap was about 2 eV wider than the measured one, and in 44 magnetic insulators of 3d metals it missed by 0.7 eV on average."}, "notes": ["Whether the gap is direct is judged in the zone of the magnetic cell, which is twice as large as the crystal's primitive cell and folds its bands.", "Spin–orbit coupling, which is left out, may change this gap.", "An atomic sphere holds only a third to three quarters of a 4d or 5d ion's spin.", "The remaining notes are on the crystal's structure and ground state.", "The magnetic orders were compared without spin–orbit coupling, which is strong on Re, and can change which is lowest.", "r²SCAN+U can choose the wrong magnetic order, or give one to a crystal that really has none."], "caution": "Some of these results are doubtful; see the notes after them.", "structure": {"cell": {"a": 5.397, "b": 7.688, "c": 5.521, "beta": 89.99}, "sites": [["Ca", "2e", 0.0119, 0.25, 0.5499], ["Ca", "2e", 0.4916, 0.25, 0.0454], ["Ti", "2a", 0, 0, 0], ["Re", "2d", 0.5, 0, 0.5], ["O", "2e", 0.5814, 0.25, 0.4796], ["O", "2e", 0.9192, 0.25, 0.9769], ["O", "4f", 0.2011, 0.0429, 0.291], ["O", "4f", 0.2929, 0.0422, 0.7966]], "relaxed_in": "r²SCAN+U (U = 1.4 eV on Ti)", "starting_structure": "a calculated one from the Open Quantum Materials Database"}, "values": {"band_gap_eV": 2.22, "gap_type": "indirect", "least_direct_gap_eV": 2.42, "band_gap_with_spin_orbit_eV": null, "sizes_of_the_largest_moments_within_atomic_spheres_μB": {"Re": 1.3}}, "ground_state": {"method": "r²SCAN+U", "program": "dft", "energy_above_hull_meV_per_atom": 17, "band_gap_eV": 1.27, "band_gap_with_spin_orbit_eV": 1.06, "magnetic_order": "antiferromagnetic"}, "notes_on_the_results": {"notes": ["HSE06 can hold up moments and open a false gap in a compound of a 4d or 5d metal that is really a metal, as many ruthenates and molybdates are.", "HSE06 with spin–orbit coupling isn't set up here for magnets. The change that the coupling makes in r²SCAN+U would leave a gap of 2.01 eV, but what it does to this partly filled shell there needn't hold in HSE06.", "The remaining notes are on the crystal's structure and ground state.", "The ground state's band edges weren't searched for again with spin–orbit coupling, so its gap with that may be too wide."]}, "run_times": {"this_property": ["HSE06 single point with band energies (40 atoms, 3×3×3 k-mesh, bands at 7 k-points, spin-polarised): 91 s on 32 vCPUs (Intel Xeon)."]}}